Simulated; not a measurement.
{"formula": "Ge2SiO6", "space_group": "C2/c", "property": "phonon spectrum", "method": {"name": "harmonic phonons by finite displacements in r²SCAN", "program": "The DFT code for the forces and phonopy 4.13 for the interpolation, with our own scripts for the force constants and sums", "known_error": "In our tests of r²SCAN on insulators without moments, the highest optical frequency at Γ, without any longitudinal shift, was typically 1.3% from the measured one (91 crystals) and the entropy at 298 K 1.2% (62), with nine in ten within about 6 and 4%, but one soft polar mode was 30% too low."}, "notes": ["The force constants are from frozen waves at 9 distinct wavevectors, on a superlattice that is at least 15 Å across.", "The LO–TO splitting is from Born charges and ε∞ found by perturbation theory with r²SCAN.", "The optical frequencies at Γ are without the shift of the longitudinal modes.", "The sums over the modes are given whether or not the crystal survives to each temperature, and leave out anharmonicity and thermal expansion.", "An instability between the calculated wavevectors could be missed, as could a weak one to a uniform strain.", "The Debye temperature is that of a Debye spectrum with the same mean frequency, and can lie far from the usual one, which rests on the sound waves.", "Wavevectors q are in the reciprocal axes of the conventional cell.", "The remaining notes are on the crystal's structure and ground state.", "The crystal's structure is within 0.1 Å of space group Ibam.", "The gap in r²SCAN is typically 20 to 30% too narrow, by our tests."], "caution": "Some of these results are doubtful; see the notes after them.", "structure": {"cell": {"a": 10.689, "b": 11.198, "c": 5.162, "beta": 118.77}, "sites": [["Ge", "8f", 0.2495, 0.0839, 0.378], ["Si", "4e", 0, 0.2509, 0.25], ["O", "8f", 0.0983, 0.3329, 0.537], ["O", "8f", 0.0989, 0.169, 0.1604], ["O", "8f", 0.2485, 0.0496, 0.7076]], "relaxed_in": "r²SCAN", "starting_structure": "a calculated one from the Alexandria database"}, "values": {"has_imaginary_modes": null, "highest_frequency_cm-1": 1094, "optical_frequencies_at_gamma_cm-1": [18, 21, 90, 91, 92, 113, 122, 166, 187, 218, 220, 222, 230, 244, 253, 253, 279, 282, 284, 294, 305, 311, 371, 413, 416, 438, 440, 444, 462, 542, 543, 550, 559, 614, 615, 641, 668, 691, 707, 879, 879, 908, 910, 952, 955, 970, 1011, 1013, 1034, 1046, 1060], "highest_longitudinal_frequency_at_gamma_cm-1": 1094, "frequencies_at_zone_boundary_cm-1": {"q = (1/2, 1/2, 1/2)": [28, 39, 44, 57, 112, 123, 126, 128, 149, 153, 155, 167, 180, 201, 225, 227, 231, 250, 260, 260, 261, 261, 273, 282, 337, 360, 413, 416, 441, 459, 488, 508, 522, 528, 536, 565, 623, 623, 641, 654, 724, 728, 898, 899, 903, 950, 951, 955, 970, 1007, 1008, 1046, 1054, 1063], "q = (1, 0, 0)": [33, 48, 58, 75, 102, 126, 136, 145, 149, 156, 162, 163, 167, 178, 206, 213, 220, 230, 248, 258, 290, 297, 300, 305, 366, 368, 407, 409, 434, 441, 473, 479, 535, 549, 554, 569, 623, 623, 640, 652, 685, 706, 879, 879, 915, 951, 956, 969, 975, 1015, 1019, 1043, 1085, 1090], "q = (1/2, 1/2, 0)": [40, 41, 57, 57, 85, 86, 134, 135, 142, 142, 158, 159, 182, 183, 206, 206, 245, 246, 270, 271, 292, 293, 312, 312, 345, 346, 413, 414, 446, 447, 461, 461, 541, 541, 560, 560, 632, 632, 635, 635, 702, 702, 879, 879, 916, 916, 961, 961, 1014, 1014, 1030, 1031, 1077, 1078], "q = (0, 0, 1/2)": [67, 67, 75, 75, 92, 92, 132, 132, 151, 151, 170, 170, 180, 180, 206, 206, 240, 240, 262, 262, 271, 271, 294, 294, 338, 338, 415, 415, 453, 453, 492, 492, 524, 524, 555, 555, 631, 631, 638, 638, 728, 728, 901, 901, 908, 908, 960, 960, 1002, 1002, 1028, 1028, 1055, 1055], "q = (1, 0, 1/2)": [68, 68, 74, 74, 91, 91, 133, 133, 151, 151, 170, 170, 180, 180, 206, 206, 240, 240, 261, 261, 272, 272, 294, 294, 338, 338, 415, 415, 453, 453, 492, 492, 524, 524, 555, 555, 631, 631, 638, 638, 728, 728, 901, 901, 908, 908, 960, 960, 1002, 1002, 1028, 1028, 1055, 1055]}, "dispersion_cm-1": {"(ζ, 0, 0)": {"ζ = 0": [0, 0, 0, 18, 21, 90, 91, 92, 115, 122, 166, 187, 218, 220, 222, 229, 244, 253, 253, 279, 282, 294, 305, 311, 332, 371, 413, 416, 440, 444, 457, 462, 542, 543, 550, 559, 614, 615, 650, 668, 691, 707, 879, 879, 908, 910, 952, 970, 1011, 1013, 1034, 1046, 1060, 1089], "ζ = 1/2*": [27, 63, 68, 68, 72, 101, 110, 111, 122, 150, 165, 169, 187, 189, 208, 216, 238, 243, 251, 278, 293, 300, 303, 320, 338, 363, 409, 413, 437, 452, 459, 469, 537, 547, 550, 564, 628, 629, 638, 642, 699, 702, 879, 879, 911, 918, 959, 962, 1013, 1016, 1026, 1041, 1072, 1085], "ζ = 1": [33, 48, 58, 75, 102, 126, 136, 145, 149, 156, 162, 163, 167, 178, 206, 213, 220, 230, 248, 258, 290, 297, 300, 305, 366, 368, 407, 409, 434, 441, 473, 479, 535, 549, 554, 569, 623, 623, 640, 652, 685, 706, 879, 879, 915, 951, 956, 969, 975, 1015, 1019, 1043, 1085, 1090]}, "(0, ζ, 0)": {"ζ = 0": [0, 0, 0, 18, 21, 90, 91, 92, 113, 122, 166, 187, 220, 222, 229, 240, 244, 253, 253, 279, 282, 284, 294, 305, 311, 371, 413, 438, 440, 444, 454, 462, 542, 543, 559, 563, 614, 615, 641, 668, 691, 707, 879, 879, 908, 952, 955, 970, 976, 1011, 1013, 1046, 1060, 1094], "ζ = 1/2*": [25, 34, 54, 77, 83, 85, 106, 116, 117, 128, 156, 197, 204, 212, 216, 216, 236, 237, 262, 263, 280, 292, 294, 306, 347, 369, 412, 419, 438, 440, 468, 470, 539, 548, 556, 566, 618, 618, 641, 661, 688, 706, 879, 879, 912, 951, 955, 970, 975, 1013, 1016, 1043, 1073, 1092], "ζ = 1": [33, 48, 58, 75, 102, 126, 136, 145, 149, 156, 162, 163, 167, 178, 206, 213, 220, 230, 248, 258, 290, 297, 300, 305, 366, 368, 407, 409, 434, 441, 473, 479, 535, 549, 554, 569, 623, 623, 640, 652, 685, 706, 879, 879, 915, 951, 956, 969, 975, 1015, 1019, 1043, 1085, 1090]}, "(0, 0, ζ)": {"ζ = 0": [0, 0, 0, 18, 21, 90, 91, 92, 114, 122, 169, 187, 218, 222, 223, 229, 244, 253, 253, 281, 282, 294, 305, 307, 311, 371, 413, 416, 440, 440, 450, 462, 542, 543, 550, 559, 614, 615, 643, 668, 707, 717, 879, 908, 910, 911, 952, 970, 1002, 1011, 1013, 1034, 1046, 1083], "ζ = 1/4*": [41, 44, 52, 52, 73, 87, 101, 117, 124, 138, 179, 179, 187, 205, 212, 226, 238, 257, 264, 264, 278, 284, 292, 303, 321, 359, 413, 417, 446, 458, 460, 479, 526, 549, 550, 551, 620, 624, 639, 656, 716, 724, 888, 907, 910, 911, 954, 967, 999, 1010, 1018, 1038, 1041, 1073], "ζ = 1/2": [67, 67, 75, 75, 92, 92, 132, 132, 151, 151, 170, 170, 180, 180, 206, 206, 240, 240, 262, 262, 271, 271, 294, 294, 338, 338, 415, 415, 453, 453, 492, 492, 524, 524, 555, 555, 631, 631, 638, 638, 728, 728, 901, 901, 908, 908, 960, 960, 1002, 1002, 1028, 1028, 1055, 1055]}}, "density_of_states": {"bin_width_cm-1": 100, "percent_of_modes": [10, 15, 18, 5, 11, 8, 8, 3, 3, 9, 10]}, "mean_frequency_cm-1": 472, "mean_frequency_by_element_cm-1": {"Ge": 306, "Si": 585, "O": 508}, "debye_temperature_of_the_mean_frequency_K": 905, "widest_gap_cm-1": 150, "branch_groups": [{"branches": 26, "range_cm-1": [0, 371], "kinetic_energy_percent": {"O": 60, "Ge": 33}}, {"branches": 10, "range_cm-1": [407, 569], "kinetic_energy_percent": {"O": 77, "Ge": 15}}, {"branches": 4, "range_cm-1": [614, 668], "kinetic_energy_percent": {"O": 43, "Si": 33, "Ge": 24}}, {"branches": 2, "range_cm-1": [685, 729], "kinetic_energy_percent": {"O": 54, "Si": 33, "Ge": 14}}, {"branches": 12, "range_cm-1": [879, 1094], "kinetic_energy_percent": {"O": 82, "Si": 13}}], "zero_point_energy_meV_per_atom": 87.8, "vibrational_free_energy_meV_per_atom": {"50 K": 87, "100 K": 86, "200 K": 77, "298 K": 61, "600 K": -17, "1000 K": -173}, "vibrational_entropy_J_per_K_mol_atoms": {"50 K": 1.9, "100 K": 5.3, "200 K": 12.1, "298 K": 17.9, "600 K": 31.4, "1000 K": 43.1}, "isochoric_heat_capacity_J_per_K_mol_atoms": {"50 K": 3.1, "100 K": 7.1, "200 K": 12.7, "298 K": 16.4, "600 K": 21.7, "1000 K": 23.6}, "isochoric_specific_heat_at_298_K_J_per_g_K": 0.549, "mean_on_site_force_constant_N_per_m": {"Ge": 632, "Si": 740, "O": 347}, "rms_displacement_along_one_axis_at_298_K_Å": null, "rms_displacement_along_one_axis_at_0_K_Å": null, "rms_displacement_by_axis_at_298_K_Å": null}, "ground_state": {"method": "r²SCAN", "program": "dft", "energy_above_hull_meV_per_atom": 76, "magnetic_order": "none"}, "notes_on_the_results": {"notes": ["No mode is imaginary at the wavevectors that were calculated. Between them the interpolation dips to 5i cm⁻¹ in a few modes, which is probably its own error.", "The zone's boundary is listed only where a wave doubles the cell. The softest mode there has 75% of its kinetic energy on O, 14% on Ge and 11% on Si. O moves furthest.", "The displacements are unsettled and may be far off, and the sums at 50 to 200 K are less sure than the rest, since they rest on the longest waves, which the interpolation makes too soft.", "A mode at Γ or on the zone's boundary is too soft, beside the calculation's noise, to be sure of its frequency or that it's real.", "The dispersion's lines are in the reciprocal axes of the conventional cell, and run from Γ up to the wave that doubles the primitive cell. A point with * is interpolated, which is least sure for the lowest branches, and can make a real mode imaginary. At ζ = 0 the longitudinal modes have their shift for that direction. Here the interpolation may well make the lowest modes too soft."]}, "run_times": {"this_property": ["r²SCAN single point (18 atoms, 64 k-points): 23 s on 4 vCPUs (Intel Xeon).", "r²SCAN single point, 179 runs: from 5 s (18 atoms, 64 k-points) to 55 s (72 atoms, 16 k-points) on 16 vCPUs, summing to 60 min.", "r²SCAN DFPT permittivity and Born charges with their ground state (18 atoms, 45 k-points, further k-points of its own for the field's response): 22 s on 16 vCPUs (AMD EPYC).", "phonopy, phonon spectrum and thermal properties from given force constants (18 atoms): 4 s on 4 vCPUs (AMD EPYC).", "phonopy, phonon density of states from given force constants (18 atoms): 3 s on 4 vCPUs (AMD EPYC).", "phonopy, phonon dispersion from given force constants (18 atoms): 2 s on 4 vCPUs (AMD EPYC).", "Together these used 16 vCPU-hours."]}}